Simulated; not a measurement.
{"defect": "interstitial Si", "place": "6.9 Å into the Si₀.₇₅Ge₀.₂₅ from interface 2, strained Si₀.₇₅Ge₀.₂₅(001) under SiO₂", "stack": "SiO₂ on strained Si₀.₇₅Ge₀.₂₅(001)", "series": ["interstitial Si in a stack of SiO₂ on strained Si₀.₇₅Ge₀.₂₅(001), by its depth at interface 2, strained Si₀.₇₅Ge₀.₂₅(001) under SiO₂"], "model": "The clean cell has 208 atoms and is 10.9 × 10.9 Å in the plane. It repeats 18 Å of Si₀.₇₅Ge₀.₂₅ and 12 Å of amorphous SiO₂, with no vacuum. In the plane the Si₀.₇₅Ge₀.₂₅ has r²SCAN's lattice constant of Si (a = 5.444 Å). The alloy is ordered, but its atoms that bond to the film's anions are all Si, and so are those that bear H. Its band edges are those of a 16-atom cell of another order, which in r²SCAN lay within 0.06 eV (about 10% of the gap) of the mean of six random 64-atom ones. The film is one small, fully bonded network of about 2.2 g/cm³, which stands in for the glass. The channel's atoms with one, two and three bonds to O number 2, 5 and 2 at interface 1, and 2, 5 and 0 at interface 2. The cell has the bonds of a model of SiO₂ on Si(001). That is one of 48 networks that were annealed by switching bonds under a model of springs, with six H atoms on chosen sorts of site. The learned potential PET-MAD relaxed the lowest, and r²SCAN chose among eight for a low energy, a clean gap, a small field in the channel and a usual density. The cell was aged until 47 anneals and pushes with PET-MAD proposed nothing that r²SCAN put 0.01 eV lower. r²SCAN then relaxed its atoms and its period. A real interface has many local structures, and this is only one. The disorder of so small a cell leaves a built-in field of about 0.5 V/nm in the film, in HSE06, which shifts its levels with depth. The alloy's order has two planes of pure Si and two of half Ge in turn, which a trend with depth will follow. The three planes beside interface 2 have no Ge.", "method": "Plane-wave PAW DFT in our DFT code, with waves that fade out about a cutoff of 510 eV and end at 561, the one k-point (¼, ¼, ¼) and 0.01 eV of Gaussian smearing. The meta-GGA r²SCAN and the screened hybrid HSE06 each relaxed all the atoms, at a fixed lattice. The learned potential PET-MAD, which knows no charge, relaxed 72 starts near this site and proposed 26 forms. Rough neutral single points, and then the relaxed states' orbitals, suggested which charges could be stable with the Fermi level between about -0.3 and 1.2 eV on HSE06's scale below. No charge past ±4 was tried, nor past ±2 in a cell that differs from the clean one only by an O atom or an added H. r²SCAN relaxed the likeliest forms, and some that were built by rule, with the charge +4, +3, +2, +1, 0, −1 or −2. In each charge that it held, it also relaxed any new form among the lowest two that another learned potential found from those forms and 32 or more distortions. That search had two rounds, whose starts and forms are counted together, repeats included. The second had more and other distortions, and handed up to twice as many forms to r²SCAN. In the end each charge's Gaussian was moved across the layers from the defect's centre, by its fitted dipole over that charge and by 4 Å at most. The dipole was fitted again there, and that correction is the one used unless it gave a lower energy. The forms were then ranked again. HSE06 relaxed the lowest of them and further starts, with the charge +2, +1, 0, −1 or −2. Each charge's lowest state was then solved again, in every functional, with a free spin and a search for lower electronic states. A charge counts only if it stays at the defect. Its periodic images are removed by this study's own solution of Komsa and Pasquarello's model, with a Gaussian charge and a fitted dipole between layers of calculated permittivity, lined up at the far atoms. As a check, HSE06 relaxed each state again in a cell of twice the area, without that search. A layer's band edges are calculated apart, in the same functional on a k-mesh, and lined up by the potential at its inner atoms. They are the bulk material's, and lack a thin layer's confinement, though a monolayer's are those of the lone sheet. A crystal's have r²SCAN's shift from spin–orbit coupling, which nothing else has, and a glass's lie in the tails of its bands. No energy has vibrations or temperature.", "known_errors": "Against 10 measured levels of dangling bonds at Si and SiC under SiO₂, HSE06 was 0.58 eV off on average (28% of the gap). That failed our check, as it did no better between like cases than predicting no change. On Si its +1/0 levels were on average 0.31 eV too low (28%), and its 0/−1 levels 0.13 eV too high (12%). On SiC those of a C adatom over a second-layer C, which may not be the measured centre, were 2.01 eV too high (62%). Against 46 measured levels of main-group defects in bulk crystals, placed in the middle of such stacks' channels, HSE06 gave a value for 43, and was 0.13 eV off on average (7% of the gap). That missed our marks, but beat predicting no change between like cases. Against 24 measured levels of transition metals placed likewise, HSE06 was 0.18 eV off on average (13% of the gap). That passed our check. Against 9 measured levels in insulators, which are less surely assigned, HSE06 gave a value for 7, and was 0.54 eV off on average (8% of the insulator's calculated gap), mostly too low. That missed our marks, but beat predicting no change between like cases. Against 36 measured valence offsets at insulators, HSE06 was 0.73 eV off on average (36% of their size), mostly too low. That missed our marks, but beat predicting no change between like cases. HSE06's isotropic hyperfine couplings were a median of 22% from 9 measured ones. That missed our marks, but beat predicting no change between like cases. A 4×4 k-mesh moved r²SCAN's formation energies of seven defects by up to 0.03 eV (about 1%) in a stack on Si that is 12 Å wide, and a Si vacancy's by 0.18 eV (about 5%) in one of 11 Å. The search for forms had one round unless the method says two, and it can miss a lower one, above all in a glass. After one round, a harder search put some charge over 0.1 eV lower in r²SCAN in 18 of 70 random defects, by 0.55 eV on average (19% of those formation energies) and up to 1.3. After two, a third round did so in 8 of 50 others, by 0.47 eV on average (23% of those formation energies) and up to 1.0. A state with fewer than two unpaired electrons had our DFT code's light search for lower electronic states, and its standard one lowered none of 180 such states. In 139 defects, VASP's r²SCAN levels on the same structures differed by 0.02 eV on average (0.8% of the first layer's HSE06 gap).", "notes": ["In HSE06's charge 0 the added atom has displaced one of the stack's own, which leaves Si56 as the interstitial. The place given is that one's, but the near atoms are centred on the added atom.", "In HSE06's charge +2, +1, −1 and −2 the added atom has pushed one of the stack's own over 2 Å away. The place given is the added atom's, and the trap may lie several Å from it.", "A cell of twice the area moves HSE06's energy of charge −1 by +0.25 eV and −2 by +0.30 eV, so the values aren't converged to better than that.", "In charge +2 it lies 8.9 Å into the Si₀.₇₅Ge₀.₂₅ from interface 2, strained Si₀.₇₅Ge₀.₂₅(001) under SiO₂.", "In charge +1 it lies 8.9 Å into the Si₀.₇₅Ge₀.₂₅ from interface 2, strained Si₀.₇₅Ge₀.₂₅(001) under SiO₂.", "In charge −1 it lies 8.9 Å into the Si₀.₇₅Ge₀.₂₅ from interface 2, strained Si₀.₇₅Ge₀.₂₅(001) under SiO₂.", "In charge −2 it lies 8.9 Å into the Si₀.₇₅Ge₀.₂₅ from interface 2, strained Si₀.₇₅Ge₀.₂₅(001) under SiO₂.", "At a level outside the gap of Si₀.₇₅Ge₀.₂₅, one of the two charges would in time give its carrier to those bands. It stays at the defect here, since this thin cell's gap is wider or its own atoms hold it."], "conventions": "Edges, levels and orbitals count from each functional's own valence edge of Si₀.₇₅Ge₀.₂₅, where that layer comes nearest to the defect. A formation energy has the Fermi level there, and exchanges atoms with Si. A solid element has its r²SCAN structure, a dense k-mesh, and no spin unless it's Cr, Mn, Fe, Co or Ni. Atoms keep their numbers in the clean stack. The near atoms' places count from the defect's centre, with z across the layers. Each is at its periodic image nearest that, so a bond may cross the cell's edge. An IAO charge is an atom's charge in our DFT code's intrinsic atomic orbitals. A distortion includes any shift of whole layers against each other, which so small a cell can exaggerate.", "band_edges_eV": {"HSE06": {"Si₀.₇₅Ge₀.₂₅": {"valence": 0.0, "conduction": 0.91}, "amorphous SiO₂": {"valence": -4.42, "conduction": 3.05}}, "HISS": {"Si₀.₇₅Ge₀.₂₅": {"valence": 0.0, "conduction": 1.17}, "amorphous SiO₂": {"valence": -4.94, "conduction": 3.6}}, "TASK": {"Si₀.₇₅Ge₀.₂₅": {"valence": 0.0, "conduction": 0.84}, "amorphous SiO₂": {"valence": -4.18, "conduction": 4.32}}, "r²SCAN": {"Si₀.₇₅Ge₀.₂₅": {"valence": 0.0, "conduction": 0.57}, "amorphous SiO₂": {"valence": -3.8, "conduction": 2.56}}, "G₀W₀ from HSE06, in the bulk crystal, on HSE06's scale, with no like correction to the defect's levels": {"known_error": "G₀W₀'s edges aren't shown to be better than the hybrids'. It has no vertex terms or vibrations, its gap of Si is 1.41 eV, or 26% over the 1.12 measured at room temperature, and a start from r²SCAN made seven crystals' gaps 6 to 15% narrower.", "Si₀.₇₅Ge₀.₂₅": {"valence": -0.55, "conduction": 0.63}}}, "lowest held charges as the Fermi level rises through the gap of Si₀.₇₅Ge₀.₂₅": {"HSE06": ["+2", "0"], "HISS": ["+2", "0"], "TASK": ["+2", "0"], "r²SCAN": ["+2", "+1", "0"]}, "charge_transition_levels": [{"charges": "+2/+1", "eV": {"HSE06": 0.35, "HISS": 0.48, "TASK": 0.1, "r²SCAN": 0.09}, "against Si₀.₇₅Ge₀.₂₅": {"in the gap": ["HSE06", "HISS", "TASK", "r²SCAN"]}, "in_HSE06": {"both_charges_can_be_the_lowest": false, "mass_weighted_distortion_angstrom_root_u": 3.6, "note": "The two charges differ in their bonds, so the distortion and any relaxation energy include that rebonding, which may have a barrier.", "from the edges of Si₀.₇₅Ge₀.₂₅, eV": {"over_valence": 0.35, "under_conduction": 0.57}, "from the edges of amorphous SiO₂, eV": {"over_valence": 4.77, "under_conduction": 2.7}, "at the fixed atoms of charge +1": {"vertical_level_eV": -0.06, "relaxation_energy_eV": 0.41}, "eV in a cell of twice the area": 0.37}}, {"charges": "+2/0", "eV": {"HSE06": 0.25, "HISS": 0.42, "TASK": 0.08, "r²SCAN": 0.09}, "against Si₀.₇₅Ge₀.₂₅": {"in the gap": ["HSE06", "HISS", "TASK", "r²SCAN"]}, "in_HSE06": {"both_charges_can_be_the_lowest": true, "mass_weighted_distortion_angstrom_root_u": 20.6, "note": "The two charges differ in their bonds, so the distortion and any relaxation energy include that rebonding, which may have a barrier.", "from the edges of Si₀.₇₅Ge₀.₂₅, eV": {"over_valence": 0.25, "under_conduction": 0.66}, "from the edges of amorphous SiO₂, eV": {"over_valence": 4.67, "under_conduction": 2.8}, "eV in a cell of twice the area": 0.29}}, {"charges": "+1/0", "eV": {"HSE06": 0.16, "HISS": 0.35, "TASK": 0.06, "r²SCAN": 0.1}, "against Si₀.₇₅Ge₀.₂₅": {"in the gap": ["HSE06", "HISS", "TASK", "r²SCAN"]}, "in_HSE06": {"both_charges_can_be_the_lowest": false, "mass_weighted_distortion_angstrom_root_u": 19.9, "note": "The two charges differ in their bonds, so the distortion and any relaxation energy include that rebonding, which may have a barrier.", "from the edges of Si₀.₇₅Ge₀.₂₅, eV": {"over_valence": 0.16, "under_conduction": 0.76}, "from the edges of amorphous SiO₂, eV": {"over_valence": 4.58, "under_conduction": 2.89}, "eV in a cell of twice the area": 0.21}}, {"charges": "0/−1", "eV": {"HSE06": 1.12, "HISS": 1.38, "TASK": 0.98, "r²SCAN": 0.82}, "against Si₀.₇₅Ge₀.₂₅": {"over the conduction edge": ["HSE06", "HISS", "TASK", "r²SCAN"]}, "in_HSE06": {"both_charges_can_be_the_lowest": true, "mass_weighted_distortion_angstrom_root_u": 16.2, "note": "The two charges differ in their bonds, so the distortion and any relaxation energy include that rebonding, which may have a barrier.", "from the edges of Si₀.₇₅Ge₀.₂₅, eV": {"over_valence": 1.12, "under_conduction": -0.21}, "from the edges of amorphous SiO₂, eV": {"over_valence": 5.54, "under_conduction": 1.93}, "at the fixed atoms of charge −1": {"vertical_level_eV": 0.74, "relaxation_energy_eV": 0.38}, "eV in a cell of twice the area": 1.25}}, {"charges": "−1/−2", "eV": {"HSE06": 1.13, "HISS": 1.46, "TASK": 0.98, "r²SCAN": 0.81}, "against Si₀.₇₅Ge₀.₂₅": {"over the conduction edge": ["HSE06", "HISS", "TASK", "r²SCAN"]}, "in_HSE06": {"both_charges_can_be_the_lowest": true, "mass_weighted_distortion_angstrom_root_u": 0.9, "from the edges of Si₀.₇₅Ge₀.₂₅, eV": {"over_valence": 1.13, "under_conduction": -0.21}, "from the edges of amorphous SiO₂, eV": {"over_valence": 5.55, "under_conduction": 1.92}, "at the fixed atoms of charge −2": {"vertical_level_eV": 1.1, "relaxation_energy_eV": 0.03}, "eV in a cell of twice the area": 1.18}}], "U = E(q+1) + E(q−1) − 2E(q), in eV, by q": {"+1": {"HSE06": -0.19, "HISS": -0.13, "TASK": -0.04, "r²SCAN": 0.01}, "0": {"HSE06": 0.96, "HISS": 1.02, "TASK": 0.92, "r²SCAN": 0.73}, "−1": {"HSE06": 0.0, "HISS": 0.08, "TASK": -0.01, "r²SCAN": -0.01}}, "charge_states": [{"charge": "+2", "formation_energy_eV": {"HSE06": 3.4, "HISS": 3.57, "r²SCAN": 3.72}, "in_HSE06": {"net_spin_moment_mu_B": 0, "atoms": [{"atom": "Si209", "bonds_angstrom": {"Si64": 2.347, "Si43": 2.348, "Si56": 2.417, "Ge59": 2.478}, "bond_angles_degrees": [107.4, 108.1, 108.4, 108.5, 111.1, 113.4], "iao_charge": 0.04}, {"atom": "Si38", "bonds_angstrom": {"Si30": 2.341, "Ge27": 2.392, "Si41": 2.407, "Si56": 2.413}, "bond_angles_degrees": [108.2, 108.6, 109.1, 109.1, 110.5, 111.4], "iao_charge": 0.05, "iao_charge_in_the_clean_stack": 0.02}, {"atom": "Si48", "bonds_angstrom": {"Si41": 2.451, "Si56": 2.458, "Si62": 2.48, "Ge59": 2.493}, "bond_angles_degrees": [108.4, 108.4, 109.0, 109.3, 110.3, 111.4], "iao_charge": 0.31, "iao_charge_in_the_clean_stack": 0.02}, {"atom": "Ge39", "bonds_angstrom": {"Si47": 2.378, "Si32": 2.385, "Si56": 2.413, "Ge31": 2.425}, "bond_angles_degrees": [106.3, 107.3, 108.9, 109.7, 110.6, 113.7], "iao_charge": -0.07, "iao_charge_in_the_clean_stack": -0.07}, {"atom": "Si43", "bonds_angstrom": {"Si40": 2.34, "Si209": 2.348, "Si51": 2.355, "Ge35": 2.387}, "bond_angles_degrees": [107.4, 108.3, 108.7, 109.7, 110.7, 112.1], "iao_charge": 0.03, "iao_charge_in_the_clean_stack": 0.02}, {"atom": "Si56", "bonds_angstrom": {"Si38": 2.413, "Ge39": 2.413, "Si53": 2.415, "Si209": 2.417, "Si48": 2.458}, "iao_charge": 0.04, "iao_charge_in_the_clean_stack": 0.02}, {"atom": "Si53", "bonds_angstrom": {"Si45": 2.352, "Ge63": 2.382, "Si56": 2.415, "Si62": 2.42}, "bond_angles_degrees": [106.7, 107.7, 109.5, 110.0, 110.5, 112.5], "iao_charge": 0.05, "iao_charge_in_the_clean_stack": 0.02}, {"atom": "Ge59", "bonds_angstrom": {"Ge67": 2.42, "Si70": 2.461, "Si49": 2.465, "Si209": 2.478, "Si48": 2.493}, "iao_charge": -0.05, "iao_charge_in_the_clean_stack": -0.07}], "new_bonds_angstrom": {"Si38–Si56": 2.41, "Ge39–Si56": 2.41, "Si41–Si48": 2.45, "Si43–Si209": 2.35, "Si48–Ge59": 2.49, "Si48–Si62": 2.48, "Si53–Si56": 2.42, "Si56–Si209": 2.42, "Ge59–Si209": 2.48, "Si64–Si209": 2.35}, "broken_bonds_angstrom": {"Si38–Si48": 2.8, "Ge39–Si48": 4.87, "Si43–Si56": 3.86, "Si48–Si53": 2.78, "Si56–Ge59": 4.09, "Si56–Si64": 3.87}, "largest_move_of_a_host_atom_angstrom": {"within 5 Å": 2.39, "beyond": 0.12}, "included_correction_for_periodic_images_eV": 0.15, "near_atoms_angstrom": {"Si209": [-0.1, 0.09, -0.09], "Ge59": [1.35, -1.24, 1.41], "Si43": [1.26, 1.41, -1.47], "Si64": [-1.48, 1.42, 1.26], "Si56": [-1.51, -1.27, -1.51], "Si48": [-0.08, -2.65, -0.06], "Si49": [2.69, -2.68, -0.08], "Si51": [2.61, 2.76, -0.09], "Si72": [-0.17, 2.72, 2.68], "Si70": [-0.1, -2.68, 2.77], "Si40": [-0.14, 2.72, -2.8], "Ge71": [-2.79, 0.09, 2.74], "Si53": [-2.86, -2.67, -0.08], "Ge35": [2.68, 0.09, -2.87], "Si38": [-0.09, -2.69, -2.86], "Ge67": [2.74, 0.15, 2.82], "Si55": [-2.84, 2.79, -0.08], "Ge39": [-2.87, 0.16, -2.9], "Si41": [1.31, -4.09, -1.48], "Si62": [-1.52, -4.07, 1.38], "Ge63": [-4.2, -1.29, 1.34], "Ge27": [1.29, -1.33, -4.25], "Si47": [-4.23, 1.46, -1.45], "Si32": [-1.44, 1.46, -4.3], "Si45": [-4.22, -4.01, -1.45], "Si30": [-1.46, -4.01, -4.23], "Ge31": [-4.23, -1.31, -4.26]}}, "change of HSE06's formation energy in a cell of twice the area, eV": 0.04, "higher_forms_without_the_electronic_search": {"HSE06": [{"eV_higher": 0.04, "net_spin_moment_mu_B": 0, "new_bonds_angstrom": {"Ge35–Si209": 2.4, "Si40–Si209": 2.34, "Si43–Ge67": 2.52, "Si43–Si72": 2.49, "Si51–Si209": 2.42, "Si56–Si209": 2.41}, "broken_bonds_angstrom": {"Ge35–Si43": 4.59, "Si40–Si43": 4.56}}], "r²SCAN": [{"eV_higher": 0.04, "net_spin_moment_mu_B": 0, "new_bonds_angstrom": {"Ge39–Si56": 2.5, "Si40–Si56": 2.44, "Si43–Si209": 2.41, "Si48–Si209": 2.42, "Si55–Si56": 2.44, "Si56–Si209": 2.44, "Ge59–Si209": 2.41, "Si64–Si209": 2.42}, "broken_bonds_angstrom": {"Si43–Si56": 2.79, "Si48–Si56": 2.75, "Si56–Ge59": 4.84, "Si56–Si64": 2.74}}, {"eV_higher": 0.08, "net_spin_moment_mu_B": 0, "new_bonds_angstrom": {"Ge35–Si209": 2.54, "Si38–Si209": 2.48, "Si49–Si209": 2.46, "Si56–Si209": 2.46}}]}}, {"charge": "+1", "formation_energy_eV": {"HSE06": 3.75, "HISS": 4.05, "r²SCAN": 3.8}, "in_HSE06": {"net_spin_moment_mu_B": 1, "atoms": [{"atom": "Si209", "bonds_angstrom": {"Si64": 2.342, "Si43": 2.345, "Si56": 2.376, "Ge59": 2.416}, "bond_angles_degrees": [107.5, 108.3, 109.2, 109.9, 110.0, 111.9], "iao_charge": 0.04}, {"atom": "Ge39", "bonds_angstrom": {"Si47": 2.376, "Si32": 2.385, "Si56": 2.391, "Ge31": 2.421}, "bond_angles_degrees": [105.9, 106.8, 107.5, 110.4, 111.4, 114.4], "iao_charge": -0.07, "iao_charge_in_the_clean_stack": -0.07}, {"atom": "Si48", "bonds_angstrom": {"Si41": 2.395, "Si56": 2.398, "Si62": 2.409, "Si53": 2.499, "Si54": 2.499, "Si38": 2.519}, "iao_charge": 0.07, "iao_charge_in_the_clean_stack": 0.02}, {"atom": "Si43", "bonds_angstrom": {"Si40": 2.338, "Si209": 2.345, "Si51": 2.353, "Ge35": 2.39}, "bond_angles_degrees": [107.7, 108.0, 109.1, 109.5, 110.9, 111.6], "iao_charge": 0.03, "iao_charge_in_the_clean_stack": 0.02}, {"atom": "Si56", "bonds_angstrom": {"Si209": 2.376, "Ge39": 2.391, "Si48": 2.398, "Si53": 2.453, "Si38": 2.455}, "iao_charge": 0.05, "iao_charge_in_the_clean_stack": 0.02}, {"atom": "Ge59", "bonds_angstrom": {"Si49": 2.405, "Si70": 2.408, "Si209": 2.416, "Ge67": 2.436}, "bond_angles_degrees": [106.3, 108.3, 109.1, 109.3, 111.5, 112.2], "iao_charge": -0.08, "iao_charge_in_the_clean_stack": -0.07}, {"atom": "Si64", "bonds_angstrom": {"Si72": 2.329, "Si209": 2.342, "Si55": 2.347, "Ge71": 2.386}, "bond_angles_degrees": [103.6, 110.3, 110.6, 110.6, 110.7, 110.9], "iao_charge": 0.02, "iao_charge_in_the_clean_stack": 0.02}], "new_bonds_angstrom": {"Si38–Si56": 2.45, "Ge39–Si56": 2.39, "Si41–Si48": 2.39, "Si43–Si209": 2.34, "Si48–Si54": 2.5, "Si48–Si62": 2.41, "Si53–Si56": 2.45, "Si56–Si209": 2.38, "Ge59–Si209": 2.42, "Si64–Si209": 2.34}, "broken_bonds_angstrom": {"Ge39–Si48": 4.76, "Si43–Si56": 3.81, "Si56–Ge59": 3.97, "Si56–Si64": 3.82}, "largest_move_of_a_host_atom_angstrom": {"within 5 Å": 2.37, "beyond": 0.15}, "hirshfeld_spins": {"Si48": 0.22, "Si56": 0.05, "Si41": 0.05, "Si62": 0.04}, "hyperfine_couplings_MHz": [{"atom": "Si48", "isotope": "Si-29", "isotropic": -60.4, "principal_values": [-132.3, -24.5, -24.4]}, {"atom": "Si62", "isotope": "Si-29", "isotropic": -51.6, "principal_values": [-56.9, -49.1, -48.7]}, {"atom": "Si41", "isotope": "Si-29", "isotropic": -44.1, "principal_values": [-50.0, -41.3, -40.9]}, {"atom": "Si56", "isotope": "Si-29", "isotropic": -33.3, "principal_values": [-40.2, -30.2, -29.6]}], "localised_orbitals": [{"eV": -0.05, "spin": "up", "filling": 1.0, "share_on_the_near_atoms": 0.48, "largest_shares": {"Si48": 0.2, "Si56": 0.05, "Si41": 0.04, "Si62": 0.04}}], "included_correction_for_periodic_images_eV": 0.04, "near_atoms_angstrom": {"Si209": [-0.11, 0.08, -0.09], "Ge59": [1.25, -1.34, 1.31], "Si43": [1.26, 1.41, -1.45], "Si64": [-1.46, 1.43, 1.26], "Si56": [-1.52, -1.19, -1.52], "Si48": [-0.39, -2.95, -0.35], "Si49": [2.69, -2.68, -0.07], "Si51": [2.62, 2.76, -0.08], "Ge67": [2.66, 0.05, 2.74], "Si72": [-0.16, 2.73, 2.69], "Si70": [-0.09, -2.68, 2.79], "Ge71": [-2.77, 0.1, 2.74], "Si40": [-0.14, 2.73, -2.79], "Ge35": [2.68, 0.09, -2.84], "Si53": [-2.85, -2.67, -0.09], "Si38": [-0.1, -2.7, -2.84], "Si55": [-2.84, 2.79, -0.07], "Ge39": [-2.89, 0.18, -2.92], "Si41": [1.39, -4.09, -1.48], "Si62": [-1.51, -4.06, 1.47], "Si47": [-4.23, 1.47, -1.44], "Si32": [-1.44, 1.47, -4.3], "Si54": [-0.12, -5.42, -0.07], "Ge31": [-4.24, -1.31, -4.26]}}, "change of HSE06's formation energy in a cell of twice the area, eV": 0.06, "higher_forms_without_the_electronic_search": {"HSE06": [{"eV_higher": 0.04, "net_spin_moment_mu_B": 1, "new_bonds_angstrom": {"Si40–Si56": 2.37, "Si43–Si209": 2.45, "Si46–Si56": 2.51, "Si48–Si209": 2.38, "Si55–Si56": 2.4, "Si56–Si209": 2.39, "Ge59–Si209": 2.39, "Si64–Si209": 2.45}, "broken_bonds_angstrom": {"Si48–Si56": 3.07, "Si56–Ge59": 4.75}}, {"eV_higher": 0.14, "net_spin_moment_mu_B": 1, "new_bonds_angstrom": {"Ge35–Si209": 2.41, "Si40–Si209": 2.34, "Si43–Ge57": 2.56, "Si43–Si64": 2.51, "Si43–Si72": 2.4, "Si43–Si209": 2.59, "Si51–Si209": 2.45, "Si56–Si209": 2.43}, "broken_bonds_angstrom": {"Ge35–Si43": 4.58, "Si40–Si43": 4.18}}], "r²SCAN": [{"eV_higher": 0.03, "net_spin_moment_mu_B": 1, "new_bonds_angstrom": {"Si40–Si56": 2.46, "Si43–Si209": 2.45, "Si46–Si56": 2.37, "Si48–Si209": 2.35, "Si55–Si56": 2.53, "Si56–Si209": 2.52, "Ge59–Si209": 2.4, "Si64–Si209": 2.44}, "broken_bonds_angstrom": {"Si48–Si56": 4.12, "Si56–Ge59": 4.53}}, {"eV_higher": 0.12, "net_spin_moment_mu_B": 1, "new_bonds_angstrom": {"Si32–Si209": 2.41, "Ge39–Si209": 2.55, "Si40–Si209": 2.46, "Si43–Si209": 2.44, "Si48–Si209": 2.43, "Si56–Si209": 2.58}}, {"eV_higher": 0.2, "net_spin_moment_mu_B": 1, "new_bonds_angstrom": {"Ge35–Si209": 2.41, "Si40–Si209": 2.34, "Si43–Ge57": 2.56, "Si43–Si64": 2.5, "Si43–Si72": 2.4, "Si43–Si209": 2.57, "Si51–Si209": 2.45, "Si56–Si209": 2.43}, "broken_bonds_angstrom": {"Ge35–Si43": 4.58, "Si40–Si43": 4.16}}, {"eV_higher": 0.25, "net_spin_moment_mu_B": 1, "new_bonds_angstrom": {"Ge27–Si209": 2.64, "Ge35–Si209": 2.51, "Si38–Si209": 2.43, "Si43–Si209": 2.48, "Si48–Si209": 2.53, "Si56–Si209": 2.41}}]}}, {"charge": "0", "formation_energy_eV": {"HSE06": 3.91, "HISS": 4.41, "r²SCAN": 3.9}, "in_HSE06": {"net_spin_moment_mu_B": 0, "atoms": [{"atom": "Si209", "bonds_angstrom": {"Si48": 2.349, "Si43": 2.352, "Si64": 2.354, "Ge59": 2.36}, "bond_angles_degrees": [107.1, 107.9, 108.7, 109.8, 111.5, 111.7], "iao_charge": 0.02}, {"atom": "Ge39", "bonds_angstrom": {"Ge31": 2.403, "Si56": 2.47, "Si32": 2.516, "Si47": 2.547}, "bond_angles_degrees": [60.2, 60.4, 109.1, 110.9, 113.8, 116.2], "iao_charge": -0.1, "iao_charge_in_the_clean_stack": -0.07}, {"atom": "Si48", "bonds_angstrom": {"Si38": 2.325, "Si56": 2.331, "Si209": 2.349, "Si53": 2.351}, "bond_angles_degrees": [77.1, 109.6, 111.2, 112.7, 119.9, 120.8], "iao_charge": -0.04, "iao_charge_in_the_clean_stack": 0.02}, {"atom": "Si43", "bonds_angstrom": {"Si40": 2.343, "Si51": 2.349, "Si209": 2.352, "Ge35": 2.389}, "bond_angles_degrees": [107.7, 109.1, 109.3, 109.7, 110.0, 111.1], "iao_charge": 0.02, "iao_charge_in_the_clean_stack": 0.02}, {"atom": "Si56", "bonds_angstrom": {"Si48": 2.331, "Ge39": 2.47, "Si32": 2.508, "Si47": 2.516}, "bond_angles_degrees": [60.7, 61.4, 112.2, 113.6, 116.6, 116.6], "iao_charge": -0.03, "iao_charge_in_the_clean_stack": 0.02}, {"atom": "Ge59", "bonds_angstrom": {"Si209": 2.36, "Si49": 2.37, "Si70": 2.377, "Ge67": 2.403}, "bond_angles_degrees": [106.6, 108.6, 109.0, 109.8, 110.9, 112.0], "iao_charge": -0.09, "iao_charge_in_the_clean_stack": -0.07}, {"atom": "Si64", "bonds_angstrom": {"Si72": 2.332, "Si209": 2.354, "Si55": 2.357, "Ge71": 2.384}, "bond_angles_degrees": [103.5, 108.2, 109.8, 109.9, 110.1, 114.7], "iao_charge": 0.03, "iao_charge_in_the_clean_stack": 0.02}], "new_bonds_angstrom": {"Si32–Si56": 2.51, "Ge39–Si56": 2.47, "Si43–Si209": 2.35, "Si47–Si56": 2.52, "Si48–Si209": 2.35, "Ge59–Si209": 2.36, "Si64–Si209": 2.35}, "broken_bonds_angstrom": {"Ge39–Si48": 4.02, "Si43–Si56": 3.36, "Si56–Ge59": 5.2, "Si56–Si64": 3.38}, "largest_move_of_a_host_atom_angstrom": {"within 5 Å": 2.78, "beyond": 1.51}, "included_correction_for_periodic_images_eV": 0.0, "near_atoms_angstrom": {"Si209": [0.0, 0.0, 0.0], "Si48": [-1.33, -1.36, -1.38], "Si43": [1.3, 1.39, -1.38], "Si64": [-1.41, 1.4, 1.26], "Ge59": [1.35, -1.35, 1.39], "Si56": [-1.94, 0.8, -2.02], "Si40": [-0.17, 2.68, -2.67], "Si49": [2.69, -2.68, -0.06], "Si72": [-0.13, 2.73, 2.69], "Si53": [-2.78, -2.65, -0.06], "Si51": [2.65, 2.78, -0.06], "Si70": [-0.06, -2.68, 2.76], "Ge67": [2.72, 0.07, 2.76], "Ge71": [-2.74, 0.1, 2.75], "Si38": [-0.06, -2.7, -2.8], "Ge35": [2.69, 0.09, -2.83], "Si55": [-2.79, 2.82, -0.02], "Si47": [-4.25, 1.55, -1.36], "Si32": [-1.36, 1.49, -4.36], "Ge39": [-3.71, 0.85, -3.74], "Ge31": [-4.3, -1.4, -4.34]}}, "change of HSE06's formation energy in a cell of twice the area, eV": 0.12, "higher_forms_without_the_electronic_search": {"HSE06": [{"eV_higher": 0.2, "net_spin_moment_mu_B": 0, "new_bonds_angstrom": {"Si38–Si56": 2.47, "Ge39–Si56": 2.39, "Si41–Si48": 2.39, "Si43–Si209": 2.34, "Si48–Si54": 2.34, "Si48–Si62": 2.35, "Si53–Si56": 2.48, "Si56–Si209": 2.34, "Ge59–Si209": 2.39, "Si64–Si209": 2.34}, "broken_bonds_angstrom": {"Ge39–Si48": 4.65, "Si43–Si56": 3.78, "Si56–Ge59": 3.86, "Si56–Si64": 3.8}}, {"eV_higher": 0.32, "net_spin_moment_mu_B": 0, "new_bonds_angstrom": {"Ge39–Si56": 2.36, "Si43–Si209": 2.34, "Si48–Si209": 2.46, "Si53–Si56": 2.51, "Si56–Si209": 2.5, "Ge59–Si209": 2.39, "Si64–Si209": 2.36}, "broken_bonds_angstrom": {"Ge39–Si48": 3.88, "Si43–Si56": 4.09, "Si56–Ge59": 4.31, "Si56–Si64": 2.8}}], "r²SCAN": [{"eV_higher": 0.05, "net_spin_moment_mu_B": 0, "new_bonds_angstrom": {"Si40–Si56": 2.31, "Si43–Si209": 2.48, "Si46–Si56": 2.34, "Si48–Si209": 2.34, "Si55–Si56": 2.38, "Si56–Si209": 2.38, "Ge59–Si209": 2.4, "Si64–Si209": 2.46}, "broken_bonds_angstrom": {"Si48–Si56": 3.6, "Si56–Ge59": 4.59}}, {"eV_higher": 0.25, "net_spin_moment_mu_B": 0, "new_bonds_angstrom": {"Si32–Si209": 2.39, "Ge39–Si209": 2.44, "Si40–Si209": 2.34, "Si43–Si209": 2.45, "Si48–Si209": 2.42, "Si56–Si209": 2.46}}, {"eV_higher": 0.28, "net_spin_moment_mu_B": 0, "new_bonds_angstrom": {"Ge39–Si56": 2.35, "Si43–Si209": 2.35, "Si47–Si56": 2.39, "Si48–Si209": 2.36, "Si52–Si56": 2.5, "Si55–Si56": 2.49, "Ge59–Si209": 2.38, "Si64–Si209": 2.35}, "broken_bonds_angstrom": {"Ge39–Si47": 3.82, "Si43–Si56": 4.66, "Si48–Si56": 2.82, "Si56–Ge59": 5.35, "Si56–Si64": 2.78}}, {"eV_higher": 0.31, "net_spin_moment_mu_B": 0, "new_bonds_angstrom": {"Si38–Si209": 2.46, "Ge39–Si209": 2.36, "Si48–Si209": 2.39, "Si56–Si209": 2.47}, "broken_bonds_angstrom": {"Ge39–Si48": 3.93}}, {"eV_higher": 0.51, "net_spin_moment_mu_B": 0, "new_bonds_angstrom": {"Ge27–Si209": 2.49, "Ge35–Si209": 2.49, "Si38–Si209": 2.39, "Si43–Si209": 2.35, "Si48–Si209": 2.39, "Si56–Si209": 2.41}}]}}, {"charge": "−1", "formation_energy_eV": {"HSE06": 5.03, "HISS": 5.79, "r²SCAN": 4.72}, "in_HSE06": {"net_spin_moment_mu_B": 1, "atoms": [{"atom": "Si209", "bonds_angstrom": {"Si43": 2.342, "Si64": 2.347, "Ge59": 2.399, "Si48": 2.457, "Si56": 2.458}, "iao_charge": 0.07}, {"atom": "Ge39", "bonds_angstrom": {"Si56": 2.32, "Si32": 2.365, "Ge31": 2.406, "Si47": 2.41}, "bond_angles_degrees": [71.9, 110.7, 113.1, 114.0, 118.2, 121.4], "iao_charge": -0.1, "iao_charge_in_the_clean_stack": -0.07}, {"atom": "Si48", "bonds_angstrom": {"Si38": 2.274, "Si53": 2.448, "Si56": 2.454, "Si209": 2.457}, "bond_angles_degrees": [60.1, 60.4, 106.9, 113.0, 118.7, 120.8], "iao_charge": -0.14, "iao_charge_in_the_clean_stack": 0.02}, {"atom": "Si43", "bonds_angstrom": {"Si40": 2.34, "Si209": 2.342, "Si51": 2.369, "Ge35": 2.389}, "bond_angles_degrees": [106.1, 108.1, 109.9, 110.1, 110.6, 112.0], "iao_charge": 0.03, "iao_charge_in_the_clean_stack": 0.02}, {"atom": "Si56", "bonds_angstrom": {"Ge39": 2.32, "Si48": 2.454, "Si209": 2.458, "Si53": 2.464}, "bond_angles_degrees": [59.7, 60.0, 106.4, 110.4, 118.2, 119.4], "iao_charge": -0.12, "iao_charge_in_the_clean_stack": 0.02}, {"atom": "Ge59", "bonds_angstrom": {"Si49": 2.385, "Si70": 2.389, "Si209": 2.399, "Ge67": 2.417}, "bond_angles_degrees": [107.6, 108.6, 109.0, 109.2, 111.2, 111.2], "iao_charge": -0.07, "iao_charge_in_the_clean_stack": -0.07}, {"atom": "Si64", "bonds_angstrom": {"Si72": 2.342, "Si209": 2.347, "Si55": 2.357, "Ge71": 2.391}, "bond_angles_degrees": [103.5, 109.4, 110.7, 110.7, 110.8, 111.6], "iao_charge": 0.05, "iao_charge_in_the_clean_stack": 0.02}], "new_bonds_angstrom": {"Ge39–Si56": 2.32, "Si43–Si209": 2.34, "Si48–Si209": 2.46, "Si53–Si56": 2.46, "Si56–Si209": 2.46, "Ge59–Si209": 2.4, "Si64–Si209": 2.35}, "broken_bonds_angstrom": {"Ge39–Si48": 3.92, "Si43–Si56": 4.05, "Si56–Ge59": 4.34, "Si56–Si64": 2.9}, "largest_move_of_a_host_atom_angstrom": {"within 5 Å": 2.38, "beyond": 0.11}, "hirshfeld_spins": {"Si48": 0.13, "Si56": 0.13, "Si209": 0.04, "Ge59": 0.04}, "hyperfine_couplings_MHz": [{"atom": "Si48", "isotope": "Si-29", "isotropic": -18.0, "principal_values": [-59.2, 1.9, 3.2]}, {"atom": "Ge59", "isotope": "Ge-73", "isotropic": -55.0, "principal_values": [-57.8, -53.7, -53.3]}, {"atom": "Ge63", "isotope": "Ge-73", "isotropic": -50.0, "principal_values": [-52.8, -48.8, -48.5]}, {"atom": "Si56", "isotope": "Si-29", "isotropic": -9.6, "principal_values": [-52.5, 11.0, 12.7]}], "localised_orbitals": [{"eV": 0.18, "spin": "down", "filling": 1.0, "share_on_the_near_atoms": 0.54, "largest_shares": {"Si56": 0.18, "Si48": 0.14}}, {"eV": 0.76, "spin": "up", "filling": 1.0, "share_on_the_near_atoms": 0.52, "largest_shares": {"Si56": 0.12, "Si48": 0.12, "Si209": 0.04, "Si53": 0.04}}], "included_correction_for_periodic_images_eV": 0.03, "near_atoms_angstrom": {"Si209": [-0.05, 0.07, -0.03], "Ge59": [1.31, -1.33, 1.36], "Si43": [1.24, 1.4, -1.46], "Si64": [-1.47, 1.42, 1.27], "Si48": [-0.62, -2.18, -0.83], "Si56": [-2.33, -0.41, -0.82], "Si49": [2.65, -2.69, -0.08], "Si51": [2.59, 2.75, -0.07], "Si70": [-0.1, -2.67, 2.74], "Si72": [-0.18, 2.72, 2.72], "Ge67": [2.69, 0.06, 2.77], "Si40": [-0.15, 2.74, -2.78], "Ge35": [2.69, 0.08, -2.84], "Ge71": [-2.79, 0.07, 2.74], "Si53": [-2.88, -2.67, -0.01], "Si55": [-2.84, 2.78, -0.08], "Si38": [0.01, -2.79, -2.93], "Ge39": [-2.89, 0.19, -2.99], "Si47": [-4.24, 1.49, -1.48], "Si32": [-1.43, 1.49, -4.32], "Ge31": [-4.25, -1.32, -4.27]}}, "change of HSE06's formation energy in a cell of twice the area, eV": 0.25, "higher_forms_without_the_electronic_search": {"r²SCAN": [{"eV_higher": 0.09, "net_spin_moment_mu_B": 1, "new_bonds_angstrom": {"Si38–Si56": 2.44, "Ge39–Si56": 2.32, "Si43–Si209": 2.35, "Si48–Si209": 2.43, "Si56–Si209": 2.45, "Ge59–Si209": 2.41, "Si64–Si209": 2.34}, "broken_bonds_angstrom": {"Ge39–Si48": 3.96, "Si43–Si56": 2.87, "Si56–Ge59": 4.34, "Si56–Si64": 4.05}}, {"eV_higher": 0.15, "net_spin_moment_mu_B": 1, "new_bonds_angstrom": {"Ge39–Si56": 2.35, "Si41–Si48": 2.55, "Si43–Si209": 2.35, "Si53–Si56": 2.34, "Si56–Si209": 2.3, "Ge59–Si209": 2.38, "Si64–Si209": 2.32}, "broken_bonds_angstrom": {"Ge39–Si48": 3.98, "Si43–Si56": 3.84, "Si56–Ge59": 3.81, "Si56–Si64": 3.56}}]}}, {"charge": "−2", "formation_energy_eV": {"HSE06": 6.15, "HISS": 7.24, "r²SCAN": 5.54}, "in_HSE06": {"net_spin_moment_mu_B": 0, "atoms": [{"atom": "Si209", "bonds_angstrom": {"Si43": 2.341, "Si64": 2.345, "Ge59": 2.407, "Si56": 2.433, "Si48": 2.446}, "iao_charge": 0.09}, {"atom": "Ge39", "bonds_angstrom": {"Si56": 2.297, "Si32": 2.365, "Ge31": 2.403, "Si47": 2.415}, "bond_angles_degrees": [70.7, 110.8, 113.6, 114.0, 118.3, 121.2], "iao_charge": -0.1, "iao_charge_in_the_clean_stack": -0.07}, {"atom": "Si48", "bonds_angstrom": {"Si38": 2.251, "Si53": 2.426, "Si209": 2.446, "Si56": 2.503}, "bond_angles_degrees": [58.9, 59.4, 105.0, 112.2, 118.8, 120.8], "iao_charge": -0.21, "iao_charge_in_the_clean_stack": 0.02}, {"atom": "Si43", "bonds_angstrom": {"Si40": 2.339, "Si209": 2.341, "Si51": 2.371, "Ge35": 2.388}, "bond_angles_degrees": [107.4, 107.8, 109.3, 110.1, 110.4, 111.8], "iao_charge": 0.03, "iao_charge_in_the_clean_stack": 0.02}, {"atom": "Si56", "bonds_angstrom": {"Ge39": 2.297, "Si209": 2.433, "Si53": 2.445, "Si48": 2.503}, "bond_angles_degrees": [58.7, 59.4, 104.9, 110.3, 118.7, 119.4], "iao_charge": -0.19, "iao_charge_in_the_clean_stack": 0.02}, {"atom": "Ge59", "bonds_angstrom": {"Si49": 2.391, "Si70": 2.394, "Si209": 2.407, "Ge67": 2.419}, "bond_angles_degrees": [107.5, 108.1, 108.7, 110.3, 111.0, 111.3], "iao_charge": -0.1, "iao_charge_in_the_clean_stack": -0.07}, {"atom": "Si64", "bonds_angstrom": {"Si72": 2.339, "Si209": 2.345, "Si55": 2.361, "Ge71": 2.393}, "bond_angles_degrees": [103.6, 110.1, 110.1, 110.3, 111.0, 111.6], "iao_charge": 0.03, "iao_charge_in_the_clean_stack": 0.02}], "new_bonds_angstrom": {"Ge39–Si56": 2.3, "Si43–Si209": 2.34, "Si48–Si209": 2.45, "Si53–Si56": 2.44, "Si56–Si209": 2.43, "Ge59–Si209": 2.41, "Si64–Si209": 2.35}, "broken_bonds_angstrom": {"Ge39–Si48": 3.94, "Si43–Si56": 4.04, "Si56–Ge59": 4.36, "Si56–Si64": 2.94}, "largest_move_of_a_host_atom_angstrom": {"within 5 Å": 2.41, "beyond": 0.12}, "localised_orbitals": [{"eV": 0.46, "spin": "both", "filling": 1.0, "share_on_the_near_atoms": 0.52, "largest_shares": {"Si56": 0.17, "Si48": 0.15, "Si41": 0.03, "Si47": 0.03}}, {"eV": 1.11, "spin": "both", "filling": 1.0, "share_on_the_near_atoms": 0.46, "largest_shares": {"Si56": 0.1, "Si48": 0.1, "Si209": 0.04, "Si53": 0.03}}], "included_correction_for_periodic_images_eV": 0.11, "near_atoms_angstrom": {"Si209": [-0.09, 0.05, -0.06], "Ge59": [1.31, -1.31, 1.35], "Si43": [1.23, 1.39, -1.46], "Si64": [-1.45, 1.42, 1.28], "Si48": [-0.61, -2.2, -0.85], "Si56": [-2.34, -0.39, -0.85], "Si49": [2.64, -2.69, -0.08], "Si51": [2.59, 2.74, -0.06], "Si70": [-0.09, -2.67, 2.74], "Si72": [-0.18, 2.72, 2.74], "Ge67": [2.7, 0.05, 2.79], "Si53": [-2.86, -2.65, -0.05], "Si40": [-0.16, 2.73, -2.78], "Ge35": [2.68, 0.08, -2.83], "Ge71": [-2.79, 0.07, 2.74], "Si55": [-2.83, 2.76, -0.08], "Si38": [0.0, -2.79, -2.94], "Ge39": [-2.89, 0.19, -3.01], "Si47": [-4.23, 1.47, -1.47], "Si32": [-1.43, 1.49, -4.33], "Ge31": [-4.26, -1.32, -4.28]}}, "change of HSE06's formation energy in a cell of twice the area, eV": 0.3, "higher_forms_without_the_electronic_search": {"HSE06": [{"eV_higher": 0.08, "net_spin_moment_mu_B": 0, "new_bonds_angstrom": {"Si43–Si209": 2.41, "Si48–Si209": 2.43, "Si56–Si209": 2.49, "Ge59–Si209": 2.3}, "broken_bonds_angstrom": {"Si56–Ge59": 3.93}}], "r²SCAN": [{"eV_higher": 0.07, "net_spin_moment_mu_B": 0, "new_bonds_angstrom": {"Si43–Si209": 2.41, "Si48–Si209": 2.43, "Si56–Si209": 2.47, "Ge59–Si209": 2.3}, "broken_bonds_angstrom": {"Si56–Ge59": 3.94}}, {"eV_higher": 0.15, "net_spin_moment_mu_B": 0, "new_bonds_angstrom": {"Si38–Si56": 2.46, "Ge39–Si56": 2.3, "Si43–Si209": 2.35, "Si48–Si209": 2.43, "Si56–Si209": 2.41, "Ge59–Si209": 2.42, "Si64–Si209": 2.34}, "broken_bonds_angstrom": {"Ge39–Si48": 3.98, "Si43–Si56": 2.92, "Si56–Ge59": 4.37, "Si56–Si64": 4.02}}]}}], "charges_tried_and_not_held": {"r²SCAN": {"+4": "a hole lay in the stack's own filled states, wholly or in part", "+3": "a hole lay in the stack's own filled states, wholly or in part"}}, "agreement_of_the_functionals": {"formation_energies_of_one_sign": "5 of 5"}, "run_times": ["r²SCAN relaxation in our DFT code (208 atoms): 37 s on 16 vCPUs (AMD EPYC).", "search of the defect's forms with the learned potential PET-MAD, 2 runs (209 atoms): 216 to 327 s each on 16 vCPUs (Intel Xeon).", "r²SCAN single point with a search for lower states in our DFT code (208 atoms): 97 s on 16 vCPUs (AMD EPYC).", "r²SCAN rough single points on the proposed forms in our DFT code, 5 runs (209 atoms): 33 to 110 s each on 16 vCPUs (AMD EPYC 9755, Intel Xeon 6975P-C).", "r²SCAN relaxation in our DFT code, 48 runs (208 to 209 atoms): 10 to 27 s each on one H100.", "relaxations with a learned potential, and not DFT, 10 runs (209 atoms): 6 to 12 s each on one shared H100.", "r²SCAN single point with a search for lower states in our DFT code, 8 runs (209 atoms): 10 to 13 s each on one H100.", "HSE06 relaxation in our DFT code (208 atoms): 221 s on 16 vCPUs (AMD EPYC).", "HSE06 single point with a search for lower states in our DFT code, 10 runs (208 to 209 atoms): 29 to 34 s each on one H100.", "HSE06 relaxation in our DFT code, 21 runs (209 to 417 atoms): 14 to 58 s each on one H100.", "HISS single point with a search for lower states in our DFT code, 5 runs (209 atoms): 43 to 45 s each on one H100.", "HISS single point with a search for lower states in our DFT code (208 atoms): 58 s on one H200.", "TASK single point with a search for lower states in our DFT code, 5 runs (209 atoms): 11 to 12 s each on one H100.", "TASK single point with a search for lower states in our DFT code (208 atoms): 91 s on 16 vCPUs (AMD EPYC).", "HSE06 relaxation in our DFT code (416 atoms): 40 s on one H200."]}